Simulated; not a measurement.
{"material": "Pm-3m LaPd₃(100) on P-6m2 TaN(10-10)", "family": "joints between two conductors", "design": {"substrate": "TaN P-6m2", "film": "LaPd3", "fit": 1}, "method": "One abrupt interface between two stoichiometric slabs in vacuum, at 0 K, with the film strained to the substrate. Indices are on the axes of each space group's standard setting. Each crystal was relaxed beforehand in r²SCAN+rVV10 in VASP. The learned potential PET-MAD ranked its faces and endings, and with D3 chose the arrangement, and but for magnetic metals and some other magnets set the film's thinning and inner displacements and each slab's far face, which DFT holds as they are. r²SCAN+rVV10 in our DFT code (PAW, 480 eV, dipole correction) relaxed up to 6 Å on each side of the interface, and the same atoms of each slab alone, for up to three pairs of endings. The values are those of the pair with the highest work of separation less the cost of its two cuts, which is the potential's less what the bare slabs gain in DFT.", "check_against_measurements": {"summary": "The works were compared with published values for 30 pairs. The 6 pairs of solid elements, whose values rest on estimated surface energies, were 0.27 J/m² off (root mean square), but the 24 of a metal on a carbide, nitride or boride, mostly measured as liquid drops and then raised by 28% (the median by which the solid metals' calculated surface energies exceed their liquids' measured surface tensions), were 1.3 J/m² too high on average, and their differences hardly beat predicting none (1.15 against 1.26 J/m²). The work functions of 41 faces, nearly all of elements, were 0.31 eV off, and 0.11 eV too low on average. Works between other compounds, and the distance, are unchecked. About a fifth of the library was added after this comparison: most of its magnets, ordered alloys and semimetals, every crystal of over 24 atoms, and those with Pr, Nd or a noble gas.", "properties": {"work of separation": {"bar": "missed, with an error in a change of 1.18 J/m², against a bar of 0.45 and 1.44 for predicting no change", "least_change_taken_as_resolved": "1.45 J/m²"}, "contact potential": {"bar": "missed, with an error in a change of 0.41 eV, against a bar of 0.30 and 0.82 for predicting no change", "least_change_taken_as_resolved": "0.45 eV"}}}, "warnings": ["Nothing tests how far the two crystals would react in time, or whether this interface could be grown. Other faces, endings or oxygen contents can give very different values."], "substrate": {"formula": "TaN", "space_group": "P-6m2", "lattice_lengths_A": [2.931, 2.931, 2.881], "face": "(10-10)", "cells_in_the_ending": 1, "outer_planes_before_relaxing": "N, Ta at 0.8 Å, N at 2.5 Å", "on_the_relaxed_bare_face": "each element's outermost atom lies at a depth of 0.0 Å for N and 0.6 Å for Ta", "bare_work_function_eV": 5.43}, "film": {"formula": "LaPd3", "space_group": "Pm-3m", "lattice_lengths_A": [4.184, 4.184, 4.184], "face": "(100)", "cells_in_the_ending": 1, "outer_planes_before_relaxing": "Pd₂, LaPd at 2.1 Å", "on_the_relaxed_bare_face": "each element's outermost atom lies at a depth of 0.0 Å for Pd and 2.0 Å for La", "note": "The lattice lengths are the unstrained crystal's, and the bare levels the strained film's.", "bare_work_function_eV": 4.91}, "fit": "1 cell of LaPd₃(100) on 2 of TaN(10-10), with [001] along [1-213], in 16.9 Å² and 32 atoms; the film is strained by −0.9% and −2.6% in the plane and +1.8% along its normal", "values": {"work_of_separation_J_per_m2": 2.34, "shortest_distance_across_A": 2.12, "contact_potential_eV": -0.52}, "standard_errors": {}, "definitions": {"work_of_separation_J_per_m2": "The energy to part the interface into two relaxed slabs, with the film still strained.", "shortest_distance_across_A": "The shortest distance between an atom of the substrate and one of the film.", "contact_potential_eV": "The film's work function less the substrate's, on the bare faces that join."}, "search": ["the learned potential PET-MAD, with D3's dispersion, relaxed 32 placings of 2 pairs of endings, and has a work of separation of 2.17 J/m² for this one", "TaN ends, before relaxing and in one cell of its face, in N, Ta at 0.8 Å, N at 2.5 Å", "LaPd₃ ends, before relaxing and in one cell of its face, in Pd₂, LaPd at 2.1 Å"], "other_endings": ["in the same DFT with LaPd₃ ending in LaPd, Pd₂ at 2.1 Å, which ranks 0.14 J/m² behind: contact potential −2.41 eV and work of separation 2.21 J/m², with a bare work function of 3.01 eV for LaPd₃ and Pd–N nearest across (its joined cell's furthest atom, of N, moved 0.18 Å)"], "bonding": "shortest distance across 2.12 Å (Pd–N, the film's atom first); contacts within 1.17 times their covalent radii and 0.7 Å of both atoms' shortest: Pd–N 11.8 per nm² at 2.12 Å", "structure": {"cell_A": [[2.881, 2.93, 0.0], [-2.881, 2.93, 0.0], [0.0, 0.0, 38.4]], "symbols": "Ta N Ta N Ta N Ta N Ta N Ta N Ta N Ta N Ta N Ta N La Pd Pd Pd La Pd Pd Pd La Pd Pd Pd", "substrate_atoms": 20, "positions_from_the_learned_potential_A": [[0.0, 2.93, 7.39], [1.44, 1.47, 8.23], [0.0, 1.47, 9.91], [-1.44, 2.93, 10.76], [-0.0, 2.93, 12.45], [1.44, 1.47, 13.29], [0.0, 1.47, 14.99], [-1.44, 2.93, 15.82], [0.0, 0.0, 17.59], [1.44, 1.47, 18.18], [0.0, 0.0, 7.39], [-1.44, 1.47, 8.23], [0.0, 4.4, 9.91], [1.44, 2.93, 10.76], [-0.0, 5.86, 12.45], [-1.44, 1.47, 13.29], [0.0, 4.4, 14.99], [1.44, 2.93, 15.82], [-0.0, 2.93, 17.56], [-1.44, 1.47, 18.18], [-0.01, 2.96, 31.01], [-0.01, 0.03, 30.61], [-1.45, 1.49, 28.74], [1.43, 1.49, 28.74], [-0.02, 2.95, 26.58], [-0.02, 0.02, 26.59], [-1.46, 1.49, 24.48], [1.43, 1.49, 24.48], [-0.02, 2.96, 22.34], [-0.02, 0.02, 22.38], [1.42, 4.41, 20.28], [1.41, 1.47, 20.28]], "relaxed_positions_A": [[0.0, 2.93, 7.39], [1.44, 1.47, 8.23], [0.0, 1.47, 9.91], [-1.44, 2.93, 10.76], [0.0, 2.93, 12.45], [1.44, 1.47, 13.29], [0.01, 1.47, 14.99], [-1.43, 2.93, 15.83], [0.03, 0.0, 17.56], [1.47, 1.47, 18.17], [0.0, 0.0, 7.39], [-1.44, 1.47, 8.23], [0.0, 4.4, 9.91], [1.44, 2.93, 10.76], [0.0, 5.86, 12.45], [-1.44, 1.47, 13.29], [0.01, 4.4, 14.99], [1.45, 2.93, 15.83], [0.03, 2.93, 17.56], [-1.41, 1.46, 18.17], [-0.51, 2.94, 30.95], [-0.51, 0.01, 30.55], [-1.95, 1.48, 28.68], [0.93, 1.48, 28.68], [-0.52, 2.94, 26.52], [-0.52, 0.01, 26.53], [-1.96, 1.48, 24.41], [0.92, 1.48, 24.41], [-0.54, 2.94, 22.29], [-0.52, 0.01, 22.31], [0.79, 4.47, 20.18], [0.79, 1.41, 20.18]], "largest_force_eV_per_A": 0.027}, "run_times": ["structure search with the learned potential PET-MAD and D3 (32 atoms): 78 s on 16 vCPUs (AMD EPYC).", "r²SCAN+rVV10 relaxation of a slab in our DFT code, 5 runs (12 to 32 atoms): 21 to 739 s each on 16 vCPUs (AMD EPYC, Intel Xeon).", "r²SCAN+rVV10 single point of a slab in our DFT code, 5 runs (12 to 32 atoms): 16 to 195 s each on 16 vCPUs (AMD EPYC, Intel Xeon)."]}